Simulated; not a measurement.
{"formula": "CuGaSe2", "space_group": "I-42d", "property": "a calculation that gave no result", "of": "the paramagnet's gap, local moments and mass enhancement, from its d electrons' repulsion", "method": {"name": "DFT+DMFT, starting from the crystal as relaxed in r²SCAN", "program": "Quantum ESPRESSO 7.5", "settings": {"double_counting": "fixed", "kelvin": 600, "anion_u": true}, "in_general": "Dynamical mean-field theory solves open d shells' density–density repulsion by quantum Monte Carlo, without magnetic order, spin–orbit coupling or correlations between atoms. It starts from DFT, with a fixed U lowering anions' p levels. U is from linear response (±0.5 eV), and J 70% of the atom's. Gaps are mostly within 1 eV of measurement (Fe₂O₃'s is nearly doubled), γ within about threefold. Some Mott insulators stay metallic. Its bands are r²SCAN's, or PBEsol's if that loop fails, lets a d count run away or loses a high spin. In our tests its gaps on r²SCAN's and PBEsol's bands differed by up to about 0.8 eV, either way. On r²SCAN's its γ was lower in 9 of 10 metals, typically by 15%, and so further below measurement in 8. On r²SCAN's bands over a third of the high-spin oxides of Mn, Fe and Co didn't settle, and so got no values. On PBEsol's, the fluoride MnF₂'s gap is 2 to 4 eV too narrow. Quantum ESPRESSO gives the bands and U. TRIQS gives the orbitals and lattice sums, and w2dynamics the Monte Carlo, which TRIQS repeats. Our own scripts run the loop, fit the self-energy, and derive gaps, masses and γ."}, "notes": ["Its times may leave out other runs that it had begun."], "structure": {"cell": {"a": 5.608, "c": 11.097}, "sites": [["Cu", "4a", 0, 0, 0], ["Ga", "4b", 0, 0, 0.5], ["Se", "8d", 0.2464, 0.25, 0.125]], "relaxed_in": "r²SCAN", "starting_structure": "a measured one from the Crystallography Open Database"}, "notes_on_the_results": {"notes": ["In PBEsol without spin, the d shell of Cu has under 0.25 states in the nearest 1.5 eV of the filled bands or of the empty ones. That is this method's cut-off, so it finds no open shell to correlate."]}, "run_times": {"this_calculation": ["Quantum ESPRESSO, PBEsol ground state with its orbital projections (8 atoms): 31 s on 16 vCPUs (Intel Xeon)."]}}